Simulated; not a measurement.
{"formula": "ScNbSnC", "space_group": "P-6m2", "property": "relaxed structure and formation energy", "method": {"name": "r²SCAN", "program": "dft", "known_error": "On alloys and other crystals with few anions or none in our tests, it missed measured formation enthalpies by 0.05 eV per atom and volumes by 1.5% on average. Its competing phases and elements may have used any of our builds. Put on one zero, their energies agreed within 0.13 meV per atom in nine of ten, but about one magnetic run in fifty ended in another state."}, "notes": ["A learned potential took the relaxation's first steps, and DFT finished it. No distortion of lower symmetry was looked for, except any that an order of spins or orbitals brings, so the crystal may be unstable against one.", "The values with spin–orbit coupling rest on a further run, with no atom moved. All the others leave it out.", "The hull is built from a list of measured and predicted phases of these elements, in the same method. Most of those were relaxed by a learned potential and then loosely by DFT, which in a few left the potential's cell as it was.", "In our tests the cohesive energies of 22 transition metals missed by 0.4 eV per atom on average, and a compound carries its elements' errors in proportion.", "The states at the Fermi level are averaged over about 0.1 eV.", "A label such as Sn1 counts that element's sites, in the structure's order.", "r²SCAN puts grey tin, the reference for Sn, about 0.1 eV per atom too far below white tin, the metal (against the real difference in Mehl et al., arXiv:2010.07168). So a metal's formation energy can be about 0.1 eV too high for each Sn atom, as our fit to measured intermetallics also finds, with a wide scatter. That changes its energy above the hull only where elemental Sn is a competing phase."], "structure": {"cell": {"a": 3.264, "c": 14.402}, "sites": [["Sc", "2g", 0, 0, 0.3283], ["Nb", "2h", "1/3", "2/3", 0.1596], ["Sn", "1a", 0, 0, 0], ["Sn", "1d", "1/3", "2/3", 0.5], ["C", "2i", "2/3", "1/3", 0.2412]], "relaxed_in": "r²SCAN", "before_relaxation": {"source": "a calculated one from the Open Quantum Materials Database", "space_group": "P-6m2", "cell": {"a": 3.271, "c": 14.489}, "sites": [["Sc", "2g", 0, 0, 0.3284], ["Nb", "2h", "1/3", "2/3", 0.1603], ["Sn", "1a", 0, 0, 0], ["Sn", "1d", "1/3", "2/3", 0.5], ["C", "2i", "2/3", "1/3", 0.2419]]}}, "values": {"formation_energy_eV_per_atom": -0.669, "energy_above_hull_meV_per_atom": 28, "cohesive_energy_eV_per_atom": 6.0, "band_gap_eV": 0.0, "states_at_fermi_level_per_eV_per_atom": 0.47, "unenhanced_sommerfeld_coefficient_mJ_per_K2_per_mol_of_atoms": 1.1, "density_g_per_cm3": 6.71, "volume_Å3_per_atom": 16.61, "magnetic_order": "none", "formation_energy_with_spin_orbit_eV_per_atom": -0.669, "band_gap_with_spin_orbit_eV": 0.0, "states_at_fermi_level_with_spin_orbit_per_eV_per_atom": 0.46, "dimensions_of_bonding": 3, "is_polar": false, "nearest_neighbours_Å": {"Nb–C": 2.22, "Sc–C": 2.26, "Nb–Sn": 2.97, "Sc–Sn": 3.11}, "neighbours": {"Sc": "3 C at 2.26 Å, 3 Nb at 3.07 Å, 3 Sn at 3.11 Å and 6 Sc at 3.26 Å", "Nb": "3 C at 2.22 Å, 3 Sn at 2.97 Å, 3 Sc at 3.07 Å and 6 Nb at 3.26 Å", "Sn1": "6 Nb at 2.97 Å and 6 Sn at 3.26 Å [anticuboctahedron]", "Sn2": "6 Sc at 3.11 Å and 6 Sn at 3.26 Å [anticuboctahedron]", "C": "3 Nb at 2.22 Å and 3 Sc at 2.26 Å [CNb₃Sc₃ octahedron, angles 87 to 95°]"}, "lowest_mixture_of_other_formulas": [{"formula": "Sc4Nb2Sn3C3", "space_group": "C2/c", "share_of_atoms": 0.375, "formation_energy_eV_per_atom": -0.752, "structure_is_from": "OQMD"}, {"formula": "Nb6C5", "space_group": "C2/m", "share_of_atoms": 0.344, "formation_energy_eV_per_atom": -0.699, "structure_is_from": "the Materials Project"}, {"formula": "ScSn", "space_group": "I4_1/amd", "share_of_atoms": 0.188, "formation_energy_eV_per_atom": -0.695, "structure_is_by_analogy": true}, {"formula": "ScSn2", "space_group": "I4_1/amd", "share_of_atoms": 0.094, "formation_energy_eV_per_atom": -0.473, "structure_is_from": "the Materials Project"}], "energy_above_that_mixture_meV_per_atom": 28}, "notes_on_the_results": {"notes": ["Through its 3 C, Sc shares edges with 3 Nb, and corners with 6 Sc (Sc–C–Sc 92°) and 3 Nb. Through its 3 C, Nb shares edges with 3 Sc, and corners with 3 Sc and 6 Nb (Nb–C–Nb 95°). That count leaves out Sn.", "The formation energy is relative to hcp Sc (ferromagnetic in r²SCAN, unlike the real metal; the moments lower that metal by about 40 meV per Sc atom), bcc Nb, grey Sn and graphite.", "Another structure of this formula, one from OQMD in space group P6_3mc, lies 11 meV per atom below the crystal. That structure has a formation energy of −0.680 eV per atom and 16.6 Å³ per atom, and is listed with 8 atoms in its primitive cell. On its own mesh of k-points, that structure's gap is zero in r²SCAN.", "No lower state came from starting with parallel or opposed spins."]}, "run_times": {"relaxation_and_ground_state": ["The learned potential PET-MAD, first guess at the structure, which DFT may not use (8 atoms): 10 s on 4 vCPUs (AMD EPYC).", "r²SCAN single point, 10 runs (8 atoms): from 14 s (363 k-points, light settings) to 44 s (363 k-points, spin-polarised, light settings) on 4 vCPUs (Intel Xeon), summing to 4.1 min.", "r²SCAN single point, 3 runs (16 atoms, spin-polarised, light settings): from 12 s (242 k-points) to 33 s (288 k-points) on 16 vCPUs, summing to 64 s.", "r²SCAN relaxation (8 atoms, 432 k-points, 5 steps): 32 s on 4 vCPUs (Intel Xeon).", "r²SCAN single point with band energies (8 atoms, 432 k-points, bands at 150 k-points): 28 s on 4 vCPUs (Intel Xeon).", "r²SCAN single point with density of states (8 atoms, 162 k-points, 1,296-point k-mesh for the density of states): 38 s on 4 vCPUs (Intel Xeon).", "r²SCAN+SOC single point with density of states (8 atoms, 162 k-points, 1,296-point k-mesh for the density of states): 15 s on 16 vCPUs (AMD EPYC).", "Together these used 45 vCPU-minutes."]}}